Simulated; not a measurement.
{"formula": "AgGaSe2", "space_group": "I-42d", "property": "a U for most anions' p and metals' d shells, and the gap", "method": {"name": "ACBN0, starting from the crystal as relaxed in r²SCAN", "program": "Octopus 16.4; Quantum ESPRESSO 7.5", "run_in": "PBEsol+U by ACBN0", "as_run": ["Octopus calculated a U, less its J, for each shell below, from its own orbitals and occupations by ACBN0, self-consistently in PBEsol, without spin or spin–orbit coupling and with no atom moved."], "by_quantity": ["band gap: PBEsol with ACBN0's U's"], "in_general": "ACBN0 gives most anions' p shells and most metals' filled or filling d shells a U, from their Hartree–Fock energy, self-consistently in PBEsol without spin–orbit coupling. Its orbitals aren't orthogonalised, which can change gaps by 1 eV. A magnet starts from its ground state's order, and its orbitals' states aren't searched. On 67 crystals, four magnetic, our tests missed measured gaps by 0.5 eV on average, and by up to 2.4. Octopus calculates the U's and the bands, and Quantum ESPRESSO checks the gap with the same U's. Our own scripts read the gaps from them."}, "notes": ["Octopus calculated a U, less its J, for each shell below, from its own orbitals and occupations by ACBN0, self-consistently in PBEsol, without spin or spin–orbit coupling and with no atom moved.", "Hubbard U: Ag 4d 7.47, Ga 3d 19.90 and Se 4p 2.60 eV. No other shell gets one. A state counts towards a U by its share on that shell, so the U is smaller, often by half, where the shell's band mixes with another.", "The band edges were sought on the k-mesh, and at the ground state's own edges and nearest valleys."], "structure": {"cell": {"a": 6.016, "c": 10.995}, "sites": [["Ag", "4a", 0, 0, 0], ["Ga", "4b", 0, 0, 0.5], ["Se", "8d", 0.2823, 0.25, 0.125]], "relaxed_in": "r²SCAN", "starting_structure": "a measured one from the Crystallography Open Database"}, "values": {"band_gap_by_ACBN0_in_eV": 1.11, "mean_U_of_the_most_electronegative_anion's_p_shell_by_ACBN0_in_eV": 2.6}, "notes_on_the_results": {"notes": ["Band gap: those U's give 1.11 eV (Quantum ESPRESSO, which checks it, gives 1.12 eV). It is direct. In plain PBEsol, on the same structure, the gap is 0.26 eV."]}, "run_times": {"this_calculation": ["Octopus, PBEsol ACBN0 self-consistent DFT+U ground state with a second run without U (8 atoms, 32 k-points, 42×36×42 real-space grid): 19 min on 16 vCPUs (Intel Xeon)."]}}